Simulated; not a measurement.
{"layers_of": "SiF", "formula": "SiF", "series": "Only the coverage changes.", "face": "Ti₅Si₃(0001)", "about": "Part of a network of reactions for the thermal atomic layer deposition of Ti5Si3 on itself. The slab was cut from the crystal at rev-vdW-DF2's lattice (a = 7.444, c = 5.105 Å), and is 7.7 Å thick, with its lowest 53% of atoms held and Si and Ti outermost. In rev-vdW-DF2 it had the lowest surface energy of 13 endings of 3 low-index faces that aren't polar, each in its smallest cell, at chemical potentials midway between those of the film's equilibria with its two neighbouring solids. It's a magnet in rev-vdW-DF2, with up to 0.3 μB on an atom, and the learned potentials that proposed its structures take no spin. In rev-vdW-DF2's tests of this slab with Cl, CO and an adatom, a finer k-mesh than the energies' moved an energy of adsorption by up to 0.005 eV (0.2%), and more held layers by 0.08 eV (3.8%), where the percentages are of those energies' mean size. The moments lie in the slab's held underside, and the calculated crystal has none. They vary by a few μB a cell with the method and the k-mesh, at little cost in energy. r²SCAN+rVV10 would make the clean slab a stronger magnet, and 10 meV an atom lower than without spin, but that state isn't used.", "method": "Plane-wave PAW DFT in our DFT code. rev-vdW-DF2 made the structures and vibrations, from starts that learned potentials proposed, and r²SCAN+rVV10, optB88-vdW and RPBE are single points on those structures. optB88-vdW is close kin to rev-vdW-DF2, so their agreement shows little. RPBE has no dispersion, so it binds large fragments too weakly, to the slab and to each other. A star marks what is adsorbed. Energies are electronic, with no zero-point energy unless they say so. PET-MAD ran with D3 dispersion. The slab is Ti54Si36, with its lowest 48 atoms held, in a cell of 1.44 nm² by 25 Å, with a dipole correction. Its k-mesh is 2×2 shifted for structures and 3×3 shifted for energies, which are extrapolated from a Gaussian smearing of 0.2 eV. Each energy had a search for lower electronic states. rev-vdW-DF2's also tested for a magnet, and the other methods have spin only where it found one. Each layer is the lowest that was found with every copy whole and touching the slab, and with no atom of the slab over about 1.8 Å from its site. It has to repeat with the cell, so an order that doesn't fit is missed. Copies may not come within bonding distance, of about 1.25 single bonds, except by metal, Si or B atoms, or as bare P. Nothing here tests a layer against breaking up, or against a compound of the film.", "known_errors": ["Against 9 binding energies of H, O and small molecules on Ru, Rh and Ir, derived from measurements, the mean absolute error was 0.33 eV (29% of the mean size) in rev-vdW-DF2, 0.49 (43%) in r²SCAN+rVV10, 0.33 (29%) in optB88-vdW and 0.29 (25%) in RPBE. In rev-vdW-DF2, all of them were too strong. RPBE's error is mostly that of NH₃ and two alkanes, which it binds too weakly or not at all. In rev-vdW-DF2, 7 differences between them of over 0.2 eV (0.61 on average) were 25% off, and 100% had the right sign. So rev-vdW-DF2 missed our pass mark (0.2 eV and 25%, with differences under 50% off and 85% right in sign). Trends between faces are barely tested. No measured case had a halogen, a precursor or a large ligand, or was on Mo or a compound.", "Against the 7 densest layers seen in vacuum on Ru and Rh, the mean absolute error was 0.10 of a layer (17% of the mean size) in rev-vdW-DF2, 0.14 (23%) in r²SCAN+rVV10, 0.10 (17%) in optB88-vdW and 0.08 (14%) in RPBE. Ours end where one more molecule binds by under 30 kT, partly at assumed temperatures, and Cl's and Br's were 56% and 31% too dense in rev-vdW-DF2, though slow sticking may limit the measured ones. Against 2 measured falls of binding with coverage on Ru, the mean absolute error was 0.18 eV (41% of the mean size) in rev-vdW-DF2, 0.15 (34%) in r²SCAN+rVV10, 0.18 (40%) in optB88-vdW and 0.07 (16%) in RPBE. So rev-vdW-DF2 met our pass mark (20% in the layers, and 0.2 eV and 50% in the falls). No measured case was of a large ligand, or on Mo or a compound.", "For 42 random fragments and faces, a search twice as long from another seed differed by 0.010 eV a copy on average over 216 counts (4% of their mean change with coverage), and 0.24 at worst, where no atom of the slab had moved by over 0.8 Å. Where one had, it was 0.037 eV a copy on average over 69 counts (11% of their mean change with coverage), and 0.23 at worst.", "In 54 random cases with no spin in the narrower cells, VASP's r²SCAN+rVV10 gave the changes in a copy's mean energy with coverage within 0.011 eV of this program's on average (2.4% of their mean size), and 0.05 eV at worst."], "search": "At each count the learned potential PET-MAD began 64 to 112 relaxations, of ordered and random arrangements and of changes to the lowest. Another learned potential also ranked the lowest, with short anneals. DFT relaxed up to 5 of each count, and a lower one may exist.", "reaction": "HF(g) + SiH4(g) → SiF* + 2.5 H2(g)", "how_to_read": "A further copy's energy is the mean for those added since the row before. Structures have z from the clean slab's highest atom. Only the last listed copy vibrates, with everything else still, and it needn't be a typical one.", "clean_face_in_rev-vdW-DF2": {"sides_Å": [[12.89, 0.0], [-6.45, 11.17]], "repeats_of_its_smallest_cell": 3, "work_function_eV": 4.54, "highest_atoms_Å": "Ti 4.30 7.44 -1.13; Ti 4.30 0.00 -1.13; Ti -2.15 3.72 -1.13; Ti 2.15 3.72 -1.13; Ti -4.30 7.44 -1.14; Ti 8.60 0.00 -1.13; Ti 0.00 5.57 -0.20; Ti 6.45 9.29 -0.20; Ti 6.45 1.84 -0.20; Ti 4.82 4.66 -0.20; Ti -1.62 8.38 -0.20; Ti 11.27 0.94 -0.21; Ti 1.63 8.38 -0.20; Ti 1.63 0.94 -0.20; Ti 8.08 4.66 -0.20; Si 0.00 2.87 0.00; Si 6.45 6.60 0.00; Si 0.00 10.32 0.00; Si 2.49 6.01 0.00; Si -3.96 9.73 0.00; Si 8.94 2.28 0.00; Si 3.96 9.73 0.00; Si 3.96 2.28 0.00; Si -2.49 6.01 0.00"}, "layers": [{"copies": 1, "per_nm²": 0.7, "each_further_copy_eV": {"rev-vdW-DF2": -1.83, "r²SCAN+rVV10": -1.83, "optB88-vdW": -1.79, "RPBE": -1.31, "range": "0.52 eV, 31% of their mean size (0.04 eV without RPBE)", "signs": "agree"}, "in_rev-vdW-DF2": {"copies_by_their_bonds": {"Si to 1 Si and 3 Ti": 1}, "bonds_to_the_slab_Å": {"Si–Si": "2.50", "Si–Ti": "2.46 to 2.79"}, "mean_bader_charge_e": -0.7, "work_function_eV": 4.89, "moment_of_the_cell_μB": {"clean": 2.07, "with_it": 2.9}, "largest_move_of_a_slab_atom_Å": 0.27, "the_last_copy's_wavenumbers_cm-1": "86 89 210 227 248 810", "structure_Å": "F 7.00 3.40 3.09; Si 7.00 3.40 1.47"}}, {"copies": 6, "per_nm²": 4.2, "each_further_copy_eV": {"rev-vdW-DF2": -2.02, "r²SCAN+rVV10": -2.11, "optB88-vdW": -1.96, "RPBE": -1.59, "range": "0.52 eV, 27% of their mean size (0.15 eV without RPBE)", "signs": "agree"}, "mean_of_all_copies_eV": {"rev-vdW-DF2": -1.99, "r²SCAN+rVV10": -2.06, "optB88-vdW": -1.93, "RPBE": -1.55}, "in_rev-vdW-DF2": {"copies_by_their_bonds": {"Si to 1 Si and 2 Ti": 6}, "bonds_to_the_slab_Å": {"Si–Si": "2.48", "Si–Ti": "2.63 to 2.64"}, "to_the_nearest_other_copy_Å": "2.35", "contacts_of_bonding_length_between_copies": {"Si–Si": 6}, "work_function_eV": 5.72, "moment_of_the_cell_μB": {"clean": 2.07, "with_it": 2.22}, "largest_move_of_a_slab_atom_Å": 0.09, "the_last_copy's_wavenumbers_cm-1": "106 133 226 287 329 828", "structure_Å": "F -4.41 9.99 3.14; Si -5.27 10.49 1.87; F 6.45 6.07 3.13; Si 6.45 5.08 1.85; F 8.48 2.55 3.13; Si 7.62 3.04 1.85; F 4.41 9.99 3.14; Si 5.27 10.49 1.87; F 0.00 2.35 3.14; Si 0.00 1.36 1.87; F 4.42 2.55 3.13; Si 5.27 3.04 1.85"}}, {"copies": 8, "per_nm²": 5.6, "each_further_copy_eV": {"rev-vdW-DF2": -1.59, "r²SCAN+rVV10": -1.62, "optB88-vdW": -1.56, "RPBE": -1.08, "range": "0.54 eV, 37% of their mean size (0.06 eV without RPBE)", "signs": "agree"}, "mean_of_all_copies_eV": {"rev-vdW-DF2": -1.89, "r²SCAN+rVV10": -1.95, "optB88-vdW": -1.84, "RPBE": -1.43}, "in_rev-vdW-DF2": {"copies_by_their_bonds": {"Si to 1 Si and 2 Ti": 7, "Si to 3 Ti": 1}, "bonds_to_the_slab_Å": {"Si–Si": "2.30 to 2.48", "Si–Ti": "2.55 to 2.90"}, "to_the_nearest_other_copy_Å": "2.22 to 2.35", "contacts_of_bonding_length_between_copies": {"Si–Si": 7}, "work_function_eV": 5.93, "moment_of_the_cell_μB": {"clean": 2.07, "with_it": 1.27}, "largest_move_of_a_slab_atom_Å": 0.18, "the_last_copy_is_bonded": "Si to 1 Si and 2 Ti", "the_last_copy's_wavenumbers_cm-1": "106 132 227 286 331 834", "structure_Å": "F 4.41 2.54 3.14; Si 5.27 3.04 1.87; F 8.49 2.55 3.13; Si 7.62 3.04 1.86; F -4.45 9.97 3.15; Si -5.30 10.48 1.87; F 4.39 9.98 3.13; Si 5.24 10.47 1.86; F 0.94 8.22 2.99; Si 0.09 7.75 1.69; F -0.04 2.33 3.15; Si -0.03 1.35 1.87; F -2.48 5.91 3.16; Si -1.57 6.30 1.89; F 6.45 6.07 3.14; Si 6.45 5.07 1.87"}}, {"copies": 9, "per_nm²": 6.3, "each_further_copy_eV": {"rev-vdW-DF2": -1.52, "r²SCAN+rVV10": -1.61, "optB88-vdW": -1.43, "RPBE": -0.85, "range": "0.76 eV, 56% of their mean size (0.18 eV without RPBE)", "signs": "agree"}, "mean_of_all_copies_eV": {"rev-vdW-DF2": -1.85, "r²SCAN+rVV10": -1.91, "optB88-vdW": -1.79, "RPBE": -1.37}, "in_rev-vdW-DF2": {"copies_by_their_bonds": {"Si to 1 Si and 2 Ti": 6, "Si to 1 Si and 1 Ti": 2, "Si to 3 Ti": 1}, "bonds_to_the_slab_Å": {"Si–Si": "2.42 to 2.50", "Si–Ti": "2.55 to 2.73"}, "to_the_nearest_other_copy_Å": "2.32 to 2.49", "contacts_of_bonding_length_between_copies": {"Si–Si": 9}, "work_function_eV": 5.84, "moment_of_the_cell_μB": {"clean": 2.07, "with_it": 1.19}, "largest_move_of_a_slab_atom_Å": 0.23, "the_last_copy_is_bonded": "Si to 1 Si and 1 Ti", "the_last_copy's_wavenumbers_cm-1": "96 148 243 256 299 853", "structure_Å": "F 4.38 2.53 3.13; Si 5.24 3.03 1.86; F 8.43 2.51 3.15; Si 7.60 3.03 1.87; F -4.36 10.18 3.18; Si -5.25 10.51 1.87; F 4.44 10.01 3.15; Si 5.29 10.50 1.88; F 0.55 7.76 3.06; Si -0.16 7.35 1.67; F 0.18 2.30 3.18; Si 0.03 1.37 1.87; F -1.86 4.05 2.82; Si -1.47 5.25 1.83; F 6.39 6.05 3.15; Si 6.42 5.07 1.87; F -3.87 7.53 2.82; Si -2.64 7.26 1.83"}}, {"copies": 12, "per_nm²": 8.3, "each_further_copy_eV": {"rev-vdW-DF2": -0.96, "r²SCAN+rVV10": -0.87, "optB88-vdW": -0.9, "RPBE": -0.32, "range": "0.64 eV, 84% of their mean size (0.09 eV without RPBE)", "signs": "agree"}, "mean_of_all_copies_eV": {"rev-vdW-DF2": -1.63, "r²SCAN+rVV10": -1.65, "optB88-vdW": -1.57, "RPBE": -1.1}, "in_rev-vdW-DF2": {"copies_by_their_bonds": {"Si to 1 Si and 2 Ti": 4, "Si to 1 Ti": 2, "F to 1 Ti; Si to 3 Si and 2 Ti": 2, "Si to 2 Si and 3 Ti": 2, "Si to 3 Ti": 2}, "bonds_to_the_slab_Å": {"F–Ti": "2.23", "Si–Si": "2.50 to 2.93", "Si–Ti": "2.51 to 2.92"}, "to_the_nearest_other_copy_Å": "2.31 to 2.42", "contacts_of_bonding_length_between_copies": {"Si–Si": 12}, "mean_bader_charge_e": -0.31, "work_function_eV": 6.18, "moment_of_the_cell_μB": {"clean": 2.07, "with_it": 1.1}, "largest_move_of_a_slab_atom_Å": 0.63, "the_last_copy_is_bonded": "Si to 2 Si and 3 Ti", "the_last_copy's_wavenumbers_cm-1": "121 148 179 221 284 803", "structure_Å": "F -2.44 8.40 3.92; Si -2.25 7.52 2.58; F -5.42 8.14 2.08; Si -4.19 7.14 1.33; F 8.05 -0.30 2.65; Si 8.95 -0.74 1.38; F -5.44 11.75 3.08; Si -6.23 11.29 1.75; F 8.28 2.47 3.25; Si 7.52 2.98 1.92; F 4.28 2.47 3.09; Si 5.18 2.99 1.85; F 6.28 5.93 3.24; Si 6.35 5.02 1.92; F 10.79 2.40 2.08; Si 10.54 3.96 1.33; F -0.39 4.86 3.92; Si -1.06 5.46 2.58; F 4.66 10.14 3.92; Si 4.72 10.17 2.31; F 0.89 7.96 3.03; Si 0.02 7.46 1.75; F 3.77 7.12 2.65; Si 3.84 8.12 1.38"}}, {"copies": 14, "per_nm²": 9.7, "each_further_copy_eV": {"rev-vdW-DF2": -1.04, "r²SCAN+rVV10": -1.07, "optB88-vdW": -0.98, "RPBE": -0.5, "range": "0.57 eV, 64% of their mean size (0.09 eV without RPBE)", "signs": "agree"}, "mean_of_all_copies_eV": {"rev-vdW-DF2": -1.54, "r²SCAN+rVV10": -1.57, "optB88-vdW": -1.49, "RPBE": -1.02}, "in_rev-vdW-DF2": {"copies_by_their_bonds": {"Si to 1 Si and 1 Ti": 5, "Si to 1 Si and 2 Ti": 3, "Si to 1 Si and 3 Ti": 2, "Si to 3 Ti": 1, "Si to 2 Si and 3 Ti": 1, "Si to 1 Ti": 1, "Si to 3 Si and 3 Ti": 1}, "bonds_to_the_slab_Å": {"Si–Si": "2.41 to 2.87", "Si–Ti": "2.43 to 3.13"}, "to_the_nearest_other_copy_Å": "2.32 to 2.54", "contacts_of_bonding_length_between_copies": {"Si–Si": 17}, "mean_bader_charge_e": -0.22, "work_function_eV": 6.52, "moment_of_the_cell_μB": {"clean": 2.07, "with_it": 1.1}, "largest_move_of_a_slab_atom_Å": 0.49, "the_last_copy_is_bonded": "Si to 3 Si and 3 Ti", "the_last_copy's_wavenumbers_cm-1": "127 151 198 223 337 741", "structure_Å": "F 7.44 3.16 3.29; Si 7.23 3.38 1.71; F 9.77 1.59 3.14; Si 9.75 0.66 1.81; F 1.14 9.98 3.26; Si 1.97 9.94 1.87; F 1.00 7.29 3.19; Si 0.15 7.16 1.82; F 12.58 4.23 3.31; Si 11.89 4.95 2.04; F 4.87 2.73 3.64; Si 4.83 2.62 2.03; F 3.99 -0.48 2.59; Si 3.85 0.55 1.33; F 4.45 7.41 2.69; Si 4.24 8.40 1.43; F -0.47 -0.37 3.29; Si -1.01 -0.58 1.79; F 9.14 5.08 3.85; Si 9.54 5.09 2.29; F -2.31 7.98 4.00; Si -2.06 7.39 2.53; F 2.84 5.19 3.05; Si 3.06 4.31 1.72; F 1.51 1.95 3.44; Si 1.96 2.25 1.92; F -5.11 7.97 2.34; Si -4.06 7.28 1.27"}}, {"copies": 18, "per_nm²": 12.5, "each_further_copy_eV": {"rev-vdW-DF2": -1.04, "r²SCAN+rVV10": -1.14, "optB88-vdW": -0.99, "RPBE": -0.29, "range": "0.85 eV, 98% of their mean size (0.15 eV without RPBE)", "signs": "agree"}, "mean_of_all_copies_eV": {"rev-vdW-DF2": -1.43, "r²SCAN+rVV10": -1.47, "optB88-vdW": -1.37, "RPBE": -0.86}, "in_rev-vdW-DF2": {"copies_by_their_bonds": {"Si to 1 Si and 2 Ti": 6, "Si to 1 Ti": 5, "Si to 1 Si and 1 Ti": 2, "Si to 3 Ti": 2, "Si to 3 Si and 3 Ti": 1, "Si to 2 Si and 3 Ti": 1, "F to 1 Ti; Si to 2 Si and 4 Ti": 1}, "bonds_to_the_slab_Å": {"F–Ti": "2.42", "Si–Si": "2.38 to 2.87", "Si–Ti": "2.44 to 3.17"}, "to_the_nearest_other_copy_Å": "2.29 to 2.43", "contacts_of_bonding_length_between_copies": {"Si–Si": 23}, "mean_bader_charge_e": -0.21, "work_function_eV": 6.5, "moment_of_the_cell_μB": {"clean": 2.07, "with_it": 1.04}, "largest_move_of_a_slab_atom_Å": 0.59, "the_last_copy_is_bonded": "Si to 1 Si and 2 Ti", "the_last_copy's_wavenumbers_cm-1": "116 144 179 234 386 787", "structure_Å": "F 8.29 2.47 3.31; Si 7.60 3.02 1.97; F 10.27 0.88 3.79; Si 10.28 0.38 2.26; F 2.02 9.61 3.70; Si 2.41 9.68 2.13; F 0.88 7.46 3.40; Si 0.33 7.52 1.86; F 10.97 2.89 2.43; Si 10.86 4.00 1.21; F 4.49 2.56 3.30; Si 5.27 3.06 1.95; F 2.68 -0.79 3.04; Si 3.01 -0.01 1.66; F 5.40 8.89 4.09; Si 5.04 9.39 2.62; F 4.16 6.71 2.48; Si 4.03 7.81 1.28; F 0.36 0.39 3.31; Si -0.23 0.04 1.83; F 9.11 5.26 4.05; Si 9.48 5.54 2.52; F -2.26 8.32 4.04; Si -2.03 7.73 2.57; F 6.53 6.02 3.28; Si 6.46 5.08 1.97; F 2.57 5.01 3.16; Si 2.88 4.42 1.68; F 0.65 2.83 2.99; Si 1.49 2.61 1.63; F -5.23 8.25 2.09; Si -4.02 7.46 1.21; F -0.53 5.05 4.05; Si -0.89 5.57 2.58; F 6.04 -0.18 3.02; Si 5.31 0.28 1.64"}}, {"copies": 19, "per_nm²": 13.2, "each_further_copy_eV": {"rev-vdW-DF2": -0.76, "r²SCAN+rVV10": -0.94, "optB88-vdW": -0.64, "RPBE": 0.11, "range": "1.05 eV, 171% of their mean size (0.30 eV without RPBE)", "signs": "differ, but only by RPBE's"}, "mean_of_all_copies_eV": {"rev-vdW-DF2": -1.4, "r²SCAN+rVV10": -1.45, "optB88-vdW": -1.34, "RPBE": -0.8}, "in_rev-vdW-DF2": {"copies_by_their_bonds": {"Si to 1 Si and 2 Ti": 7, "Si to 1 Ti": 6, "Si to 3 Ti": 2, "Si to 3 Si and 3 Ti": 2, "F to 1 Ti; Si to 2 Si and 4 Ti": 2}, "bonds_to_the_slab_Å": {"F–Ti": "2.42 to 2.43", "Si–Si": "2.42 to 2.88", "Si–Ti": "2.43 to 3.14"}, "to_the_nearest_other_copy_Å": "2.29 to 2.46", "contacts_of_bonding_length_between_copies": {"Si–Si": 26}, "mean_bader_charge_e": -0.22, "work_function_eV": 6.33, "moment_of_the_cell_μB": {"clean": 2.07, "with_it": 1.06}, "largest_move_of_a_slab_atom_Å": 0.57, "the_last_copy_is_bonded": "Si to 1 Ti", "the_last_copy's_wavenumbers_cm-1": "130 160 206 286 350 869", "structure_Å": "F 9.18 5.30 4.06; Si 9.49 5.48 2.50; F 8.51 2.79 3.32; Si 7.65 3.06 1.98; F 0.57 2.82 2.92; Si 1.46 2.63 1.58; F 10.38 0.77 4.09; Si 10.67 0.06 2.69; F 0.55 0.32 3.43; Si 0.05 0.03 1.89; F 7.88 0.54 2.43; Si 8.81 -0.15 1.24; F -2.37 8.22 4.05; Si -2.06 7.66 2.58; F 2.48 5.15 3.06; Si 2.86 4.43 1.65; F 6.67 5.97 3.32; Si 6.48 5.09 1.98; F 0.48 7.73 3.55; Si 0.30 7.62 1.90; F 7.73 8.18 2.08; Si 8.93 7.41 1.17; F 5.85 8.61 4.09; Si 5.39 9.21 2.69; F 2.62 8.95 4.09; Si 2.69 9.00 2.50; F 4.51 2.60 3.34; Si 5.31 3.06 2.00; F -3.73 10.25 2.93; Si -3.45 11.11 1.58; F 4.41 6.55 2.43; Si 4.28 7.71 1.24; F 5.70 -0.43 3.06; Si 5.26 0.26 1.65; F 10.95 2.61 2.09; Si 10.88 4.03 1.17; F -0.51 5.01 4.05; Si -0.85 5.55 2.58"}}, {"copies": 21, "per_nm²": 14.6, "each_further_copy_eV": {"rev-vdW-DF2": -0.34, "r²SCAN+rVV10": -0.4, "optB88-vdW": -0.13, "RPBE": 0.29, "range": "0.69 eV, 238% of their mean size (0.27 eV without RPBE)", "signs": "differ, but only by RPBE's"}, "mean_of_all_copies_eV": {"rev-vdW-DF2": -1.3, "r²SCAN+rVV10": -1.35, "optB88-vdW": -1.22, "RPBE": -0.7}, "in_rev-vdW-DF2": {"copies_by_their_bonds": {"Si to 1 Si and 2 Ti": 9, "Si to 1 Si and 1 Ti": 6, "Si to 2 Si and 3 Ti": 3, "Si to 1 Ti": 3}, "bonds_to_the_slab_Å": {"Si–Si": "2.48 to 2.86", "Si–Ti": "2.47 to 2.90"}, "to_the_nearest_other_copy_Å": "2.40 to 2.57", "contacts_of_bonding_length_between_copies": {"Si–Si": 36}, "mean_bader_charge_e": -0.2, "work_function_eV": 7.1, "moment_of_the_cell_μB": {"clean": 2.07, "with_it": 1.11}, "largest_move_of_a_slab_atom_Å": 0.48, "the_last_copy_is_bonded": "Si to 1 Si and 1 Ti", "the_last_copy's_wavenumbers_cm-1": "144 188 193 273 298 838", "structure_Å": "F 1.30 6.51 3.32; Si 0.96 6.87 1.80; F 5.05 3.29 3.60; Si 4.81 2.94 2.05; F 2.36 3.94 2.65; Si 1.59 3.60 1.25; F 5.05 10.73 3.60; Si 4.81 10.38 2.05; F 7.75 2.79 3.32; Si 7.41 3.15 1.80; F 8.81 7.66 2.65; Si 8.04 7.33 1.25; F -0.38 4.44 3.74; Si -0.65 4.29 2.16; F 2.92 1.13 3.79; Si 3.28 1.09 2.22; F 0.27 9.08 3.62; Si 0.12 9.30 2.03; F -1.40 7.01 3.60; Si -1.64 6.66 2.05; F 2.36 11.38 2.65; Si 1.59 11.05 1.25; F 6.07 0.71 3.74; Si 5.80 0.56 2.16; F 9.37 4.85 3.79; Si 9.72 4.81 2.22; F -5.15 10.24 3.32; Si -5.49 10.60 1.80; F 0.27 1.64 3.62; Si 0.12 1.85 2.03; F 10.35 2.08 3.59; Si 10.63 2.42 2.05; F -2.55 9.52 3.59; Si -2.27 9.87 2.05; F 2.92 8.58 3.79; Si 3.28 8.53 2.22; F 6.72 5.36 3.62; Si 6.57 5.57 2.03; F 6.07 8.16 3.74; Si 5.80 8.01 2.16; F 3.90 5.80 3.59; Si 4.18 6.14 2.05"}}, {"copies": 22, "per_nm²": 15.3, "each_further_copy_eV": {"rev-vdW-DF2": 2.13, "r²SCAN+rVV10": 2.39, "optB88-vdW": 1.86, "RPBE": 3.15, "range": "1.29 eV, 54% of their mean size (0.53 eV without RPBE)", "signs": "agree"}, "mean_of_all_copies_eV": {"rev-vdW-DF2": -1.14, "r²SCAN+rVV10": -1.18, "optB88-vdW": -1.08, "RPBE": -0.53}, "in_rev-vdW-DF2": {"copies_by_their_bonds": {"Si to 1 Ti": 7, "Si to 1 Si and 1 Ti": 5, "Si to 1 Si and 2 Ti": 4, "Si to 3 Ti": 3, "F to 1 Ti; Si to 3 Si and 4 Ti": 1, "Si to 2 Si and 3 Ti": 1, "Si to 3 Si and 3 Ti": 1}, "bonds_to_the_slab_Å": {"F–Ti": "2.31", "Si–Si": "2.31 to 2.90", "Si–Ti": "2.41 to 3.17"}, "to_the_nearest_other_copy_Å": "1.87 to 2.55", "contacts_of_bonding_length_between_copies": {"Si–Si": 36, "F–Si": 2}, "mean_bader_charge_e": -0.2, "work_function_eV": 6.85, "moment_of_the_cell_μB": {"clean": 2.07, "with_it": 1.05}, "largest_move_of_a_slab_atom_Å": 0.74, "the_last_copy_is_bonded": "Si to 3 Ti", "the_last_copy's_wavenumbers_cm-1": "163 182 197 258 281 759", "structure_Å": "F 2.43 1.39 4.02; Si 2.52 1.48 2.43; F 0.11 9.86 3.36; Si -0.10 9.33 1.86; F 7.56 0.69 1.99; Si 8.76 -0.16 1.11; F 8.93 2.32 3.16; Si 9.54 2.84 1.75; F 1.42 4.23 2.54; Si 2.36 3.51 1.20; F 5.18 6.16 3.98; Si 5.46 6.49 2.41; F -4.32 9.52 3.08; Si -4.56 8.66 1.72; F 10.33 0.18 4.14; Si 10.61 -0.19 2.62; F 2.47 8.83 3.99; Si 2.80 9.04 2.45; F 9.75 4.72 3.97; Si 9.98 5.05 2.40; F -2.26 7.86 3.74; Si -2.45 7.38 2.22; F 0.29 0.07 3.48; Si 0.22 0.13 1.85; F 0.27 7.18 3.33; Si 0.22 7.05 1.70; F 7.99 6.56 3.99; Si 7.83 6.44 2.37; F 2.61 6.29 3.16; Si 3.22 6.77 1.73; F -1.02 2.22 3.93; Si -1.04 2.50 2.34; F -0.38 4.93 3.98; Si -0.39 4.68 2.38; F 5.95 8.86 3.94; Si 5.49 8.90 2.38; F 5.78 1.15 4.09; Si 5.32 1.82 2.73; F 4.38 -0.82 2.37; Si 4.22 0.37 1.18; F 3.58 4.12 4.28; Si 4.10 3.76 2.82; F 6.91 4.01 3.59; Si 6.50 3.82 2.01"}}], "denser_layers": "The search stopped once further copies bound over 3.5 eV more weakly than a lone one on PET-MAD. Beyond 21 in the cell further copies bind over 3.5 eV more weakly than a lone one in rev-vdW-DF2, so those rows are forced packings. A real layer may saturate well before that.", "whether_the_methods_agree_on_further_copies": {"margin_eV": 0.05, "on_each_member's_sign": {"agree": 8, "disagree": 2}, "on_each_pair's_order": {"agree": 41, "disagree": 2, "too_close_to_tell": 2}}, "doubts": ["Some of these results are doubtful; see the notes after them."], "notes_on_the_results": {"doubts": ["The layer of 1 has no spin in r²SCAN+rVV10, which would make the slab a stronger magnet. Its energy includes rev-vdW-DF2's change with spin less the clean slab's, of -0.02 eV.", "The layer of 1 had the program's warning on its electronic state: unconfirmed state.", "The layer of 6 has no spin in r²SCAN+rVV10, which would make the slab a stronger magnet. Its energy includes rev-vdW-DF2's change with spin less the clean slab's, of -0.03 eV.", "The layer of 6 had the program's warning on its electronic state: unconfirmed state.", "The layer of 8 has no spin in r²SCAN+rVV10, which would make the slab a stronger magnet. Its energy includes rev-vdW-DF2's change with spin less the clean slab's, of 0.00 eV.", "The layer of 8 had the program's warning on its electronic state: unconfirmed state.", "The layer of 9 has no spin in r²SCAN+rVV10, which would make the slab a stronger magnet. Its energy includes rev-vdW-DF2's change with spin less the clean slab's, of 0.00 eV.", "The layer of 9 had the program's warning on its electronic state: unconfirmed state.", "The layer of 12 has no spin in r²SCAN+rVV10, which would make the slab a stronger magnet. Its energy includes rev-vdW-DF2's change with spin less the clean slab's, of 0.00 eV.", "The layer of 12 had the program's warning on its electronic state: unconfirmed state.", "The layer of 14 has no spin in r²SCAN+rVV10, which would make the slab a stronger magnet. Its energy includes rev-vdW-DF2's change with spin less the clean slab's, of -0.01 eV.", "The layer of 18 has no spin in r²SCAN+rVV10, which would make the slab a stronger magnet. Its energy includes rev-vdW-DF2's change with spin less the clean slab's, of -0.01 eV.", "The layer of 19 has no spin in r²SCAN+rVV10, which would make the slab a stronger magnet. Its energy includes rev-vdW-DF2's change with spin less the clean slab's, of -0.01 eV.", "The layer of 21 has no spin in r²SCAN+rVV10, which would make the slab a stronger magnet. Its energy includes rev-vdW-DF2's change with spin less the clean slab's, of -0.01 eV.", "The layer of 22 has no spin in r²SCAN+rVV10, which would make the slab a stronger magnet. Its energy includes rev-vdW-DF2's change with spin less the clean slab's, of -0.01 eV.", "The layer of 22 had the program's warning on its electronic state: unconfirmed state."]}, "run_times": ["a search for a fragment's layers with the learned potential PET-MAD (134 atoms): 10,656 s on 16 vCPUs (Intel Xeon).", "anneals by molecular dynamics, and relaxations with a learned potential, and not DFT, 10 runs (92 to 134 atoms): 96 to 149 s each on one shared H100.", "relaxations with a learned potential, and not DFT, 10 runs (92 to 134 atoms): 1 to 3 s each on one shared H100.", "rev-vdW-DF2 relaxation of a slab in our DFT code, 42 runs (90 to 134 atoms): 360 to 1,862 s each on 16 vCPUs (AMD EPYC, Intel Xeon).", "rev-vdW-DF2 single point on a slab in our DFT code, with a search for lower electronic states, 14 runs (90 to 134 atoms): 38 to 9,352 s each on 16 vCPUs (AMD EPYC, Intel Xeon).", "r²SCAN+rVV10 single point on a slab in our DFT code, with a search for lower electronic states, 11 runs (90 to 134 atoms): 238 to 497 s each on 16 vCPUs (AMD EPYC, Intel Xeon).", "optB88-vdW single point on a slab in our DFT code, with a search for lower electronic states, 2 runs (90 to 92 atoms): 889 to 1,474 s each on 16 vCPUs (AMD EPYC).", "RPBE single point on a slab in our DFT code, with a search for lower electronic states, 2 runs (90 to 92 atoms): 1,175 to 3,053 s each on 16 vCPUs (AMD EPYC, Intel Xeon).", "rev-vdW-DF2 force constants of an adsorbate by finite differences in our DFT code, 10 runs (92 to 134 atoms): 604 to 1,727 s each on 16 vCPUs (AMD EPYC, Intel Xeon).", "rev-vdW-DF2 single point on a slab in our DFT code, with a search for lower electronic states, 9 runs (102 to 134 atoms): 564 to 2,021 s each on 32 vCPUs (AMD EPYC, Intel Xeon).", "optB88-vdW single point on a slab in our DFT code, with a search for lower electronic states, 9 runs (102 to 134 atoms): 303 to 542 s each on 32 vCPUs (AMD EPYC).", "RPBE single point on a slab in our DFT code, with a search for lower electronic states, 9 runs (102 to 134 atoms): 298 to 713 s each on 32 vCPUs (AMD EPYC)."]}